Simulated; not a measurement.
{"formula": "K2BaPuF8", "space_group": "I-4m2", "property": "band gap", "method": {"name": "HSE06, without phonons or spin–orbit coupling", "program": "dft", "known_error": "We have no test on such magnets, and in our tests on four magnetic dioxides of actinides HSE06 missed the measured gap by 0.3 eV on average."}, "notes": ["The least direct gap is taken within one spin.", "HSE06's band edges were sought on its k-mesh, at points where the ground state's bands lie at or near their edges, and where its own levels pointed to a narrower gap. So a place that symmetry doesn't fix is usually taken from those bands, and is only rough.", "Spin–orbit coupling, which is left out, splits a partly filled f shell, and may change this gap markedly.", "Coordinates of k are in the reciprocal axes of the conventional cell.", "The remaining notes are on the crystal's structure and ground state.", "A partly filled 5f shell has several states in r²SCAN, and a calculation can end in one that is up to 0.1 eV per atom above the lowest, with another gap and another ranking of the magnetic orders.", "r²SCAN puts the filled 5f levels of plutonium too high and the empty ones too low, so the real gap may be much wider than r²SCAN's, as it was by 1.5 to 2 eV in our tests of three dioxides.", "r²SCAN can choose the wrong magnetic order, or give one to a crystal that really has none."], "caution": "The crystal's structure or ground state is in some doubt; see the notes after the results.", "values": {"band_gap_eV": 3.92, "gap_type": "indirect, but nearly direct", "valence_top_at": "Γ", "conduction_bottom_at": "zone-boundary point k = (0.5, 0, 0.5)", "least_direct_gap_eV": 3.95, "least_direct_gap_at": "near k = (0.37, 0, 0)", "band_gap_with_spin_orbit_eV": null}, "structure": {"cell": {"a": 5.964, "c": 11.778}, "sites": [["K", "2a", 0, 0, 0], ["K", "2c", 0, 0.5, 0.25], ["Ba", "2b", 0, 0, 0.5], ["Pu", "2d", 0, 0.5, 0.75], ["F", "16j", 0.217, 0.2792, 0.6367]], "relaxed_in": "r²SCAN", "starting_structure": "a calculated one from the Alexandria database"}, "ground_state": {"method": "r²SCAN", "program": "dft", "energy_above_hull_meV_per_atom": 6, "band_gap_eV": 1.65, "band_gap_with_spin_orbit_eV": 1.53, "magnetic_order": "ferromagnetic", "kind_of_order_is_decided_in_this_method": false}, "notes_on_the_results": {"notes": ["Both edges belong to the majority spin.", "HSE06 with spin–orbit coupling isn't set up here for magnets. The change that the coupling makes in r²SCAN would leave a gap of 3.81 eV, but what it does to this partly filled shell there needn't hold in HSE06.", "The remaining notes are on the crystal's structure and ground state.", "The ground state's moments on plutonium are the spins alone, without the orbital moments that spin–orbit coupling brings. The real moments on plutonium, and their order, may be quite different, or they may vanish.", "The magnetic order is undecided, since the lowest states are too close to rank with confidence.", "A run with spin–orbit coupling can settle in several states, so it was started both afresh and from the saved density of a run without the coupling. The start from the density gives the values with the coupling, since it ended 196 meV per Pu atom below the fresh start, which had a gap of 0.63 eV. These starts can't rule out a still lower state. Each run that read the density was on the DFT code, and its time includes a repeat of the run that saved it."]}, "run_times": {"this_property": ["HSE06 single point with band energies, 2 runs (12 atoms, 32 k-points, bands at 3 k-points, spin-polarised): 87 to 91 s each on 16 vCPUs (Intel Xeon).", "PBEsol+U single point, 2 runs (12 atoms, 16 k-points, spin-polarised): 15 to 17 s each on 4 vCPUs (Intel Xeon).", "PBEsol+U search for the lowest filling of the orbitals (12 atoms, 16 k-points, spin-polarised, light settings): 53 s on 4 vCPUs (Intel Xeon).", "Together these used 53 vCPU-minutes."]}}